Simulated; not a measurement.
{"property": "adsorption energy", "adsorbate": "XeF2", "adsorbate_name": "xenon difluoride", "adsorbate_formula": "F2Xe", "surface": "bare NiAl(110)", "series": ["Adsorption of fluorinating gases on bare NiAl(110), changing the gas", "Adsorption of XeF2 on bare silicides and aluminides, changing the compound"], "definition": "The energy of the slab with one adsorbate, less those of the relaxed clean slab and the free adsorbate, so that a negative one means binding. It has no zero-point, thermal or spin–orbit term.", "method": "Plane-wave PAW DFT, with a dipole correction and Gaussian smearing of 0.2 eV, extrapolated to none. r²SCAN+rVV10 relaxed the slabs at a cutoff of 570 eV with a shifted 2×2 mesh, and their energies are single points with a Γ-centred 3×3 mesh. rev-vdW-DF2 and vdW-DF2 each relaxed the lowest structure and its references again, with no search of its own (so a looser form may be lower in it) and with the slab scaled to its own lattice, at 510 eV (570 for vdW-DF2). The free adsorbate is in a box, at Γ with 0.01 eV of smearing. The DFT code's cutoffs are the middle of a smooth edge, and its single points have its search for lower electronic states. The slab's runs have no spin.", "slab": "The slab was cut from the bulk crystal, with 4 atomic layers. The lowest 2 are held at the bulk's places. Its cell has 32 Ni and 32 Al, and one adsorbate on one side, which is 1.08 per nm².", "search": "The learned potential PET-MAD with D3 and another learned potential proposed poses from 208 starts and 24 further moves. DFT took a few steps in 7 trials, and went on to relax 3. The search was for the whole molecule, and didn't look for its reactions, whose products may lie much lower. Starts were put in contact, so a barrier may lie between the gas and a structure here.", "known_errors": "Against 21 measured energies of atoms, CH₃, CO and NO on late transition metals, most at a higher coverage than ours, r²SCAN+rVV10 failed our check. It missed them by 0.55 eV on average (23% of their mean), always binding too strongly, and changes between like cases by 0.14 eV (38%). The other methods' errors in the energies were 20% in rev-vdW-DF2, 8% in vdW-DF2 and 8% in RPBE. For CO and NO alone r²SCAN+rVV10's error was 51%, and it put CO on another site on 4 of 5 metals where it is measured on top. None of those adsorbates had F or Xe. Against the RPA on its own structures, on Cu, Ru, Mo and TiN, r²SCAN+rVV10 bound molecules more strongly by 0.42 eV on average (44%, in 38 cases), and atoms and radicals by 0.45 eV (12%, in 17). rev-vdW-DF2 did so by 21% and 13%. In 70 random cases, two searches that were at least as thorough as this one differed by over 0.05 eV in five (by up to 1.2 eV, or about 50%), and in a sixth only one of them found a minimum with the molecule whole. So a lower structure is missed in a few per cent or more. In 25 cases, 1.3 to 2 times the area moved the energy by 0.02 eV on average (1%), and 0.19 at most. On ten metallic faces two more held layers moved CO's and O's energies by 0.06 eV on average (2%), and by 0.13 at most.", "outcome": "No start stayed whole when DFT relaxed it, even one that began with no bond to the surface, so there is no value for the whole adsorbate. The rest is for the lowest product of those starts or of the same at other sites, which needn't be the lowest that there is.", "energy_of_that_product_eV": {"r²SCAN+rVV10": -6.42, "rev-vdW-DF2": -6.04, "vdW-DF2": -6.33}, "in_r²SCAN+rVV10": {"geometry": {"about": "A bond here is a distance within 0.4 Å of the sum of two covalent radii, or 0.3 Å with H.", "binding": "It is split into Xe (with no bond to the surface) and 2 × F (bonded to the surface's Al). Within the adsorbate 2 Xe–F bonds opened.", "bonds_to_the_surface": {"adsorbate F (which had bonds to 1 Xe) to surface Al": {"ang": [1.87, 1.87, 1.93, 1.93], "bond_index_ICOBI": [0.34, 0.34, 0.29, 0.29]}}, "height_of_its_lowest_F_over_the_outermost_Al_and_Ni_ang": 1.55, "largest_move_in_the_slab_but_for_H_ang": {"Al": 0.23}}, "rVV10's_term_within_the_whole_eV": -0.21, "bader_charges_e": {"net_on_the_adsorbate's_atoms": -1.91, "at_its_closest_bonds_before_and_after": {"adsorbate F (which had bonds to 1 Xe)": [-0.6, -0.95], "surface Al": [1.51, 2.04]}}, "dipole_of_the_free_adsorbate_debye": 0.0, "work_function_clean_and_covered_eV": [4.87, 4.85], "other_relaxed_structures": [{"binding": "It is split into Xe (with no bond to the surface) and 2 × F (bonded to the surface's Al). Within the adsorbate 2 Xe–F bonds opened.", "energy_from_the_same_zero_eV": -6.39}], "structure": {"about": "In Å, from the slab's nearest atom, with z along the outward normal.", "cell_ang": [[11.43, 0.0, 0.0], [-5.715, 8.082, 0.0], [0.0, 0.0, 27.0]], "adsorbate": ["Xe 0.01 2.66 3.51", "F 1.41 0.03 1.22", "F 4.31 8.08 1.22"], "nearest_atoms_of_the_slab": ["Al 0.00 0.00 0.00", "Al 2.91 8.09 -0.11", "Al 2.81 0.00 -0.11", "Ni 1.40 2.12 -0.50", "Ni 4.32 5.98 -0.50", "Ni 4.31 10.20 -0.50", "Ni 1.40 -2.10 -0.50", "Ni 1.41 0.01 -2.25", "Ni 4.31 8.09 -2.25", "Ni 4.25 2.00 -0.44", "Ni 1.47 6.10 -0.44", "Ni 1.46 10.08 -0.44", "Ni 4.25 -1.98 -0.44"]}}, "as_the_other_functionals_relaxed_it": {"rev-vdW-DF2": {"lattice_longer_by_percent": 0.8, "bond_from_its_F_to_Al_ang": 1.89}, "vdW-DF2": {"lattice_longer_by_percent": 2.8, "bond_from_its_F_to_Al_ang": 1.89}}, "orbital_levels_from_the_vacuum_eV": {"about": "An empty level within 1.2 eV of the vacuum is left out.", "r²SCAN+rVV10": {"free_adsorbate": {"highest_filled": -8.55, "lowest_empty": -3.85}}}, "runs_below": "They are those on the slab with its adsorbate, and any that ran out of memory. The references' had like inputs, and are left out with their warnings. The first steps were stopped after six on purpose, which the DFT code can call a failure.", "run_times": ["relaxations with a learned potential, and not DFT (67 atoms): 26 s on one shared H100.", "search for poses with the learned potential PET-MAD-S 1.6.0 and D3 (67 atoms): 460 s on 16 vCPUs (AMD EPYC).", "r²SCAN+rVV10 first steps from several poses in the DFT code, 2 runs (67 atoms): 313 to 454 s each on 8 vCPUs (AMD EPYC).", "r²SCAN+rVV10 relaxation, 2 runs (67 atoms): 341 to 382 s each on 8 vCPUs (AMD EPYC, Intel Xeon).", "r²SCAN+rVV10 single point, 2 runs (67 atoms): 205 to 1,000 s each on 8 vCPUs (AMD EPYC, Intel Xeon).", "rev-vdW-DF2 relaxation (67 atoms): 163 s on 8 vCPUs (AMD EPYC).", "rev-vdW-DF2 single point (67 atoms): 125 s on 8 vCPUs (Intel Xeon).", "vdW-DF2 relaxation (67 atoms): 70 s on 8 vCPUs (AMD EPYC).", "vdW-DF2 single point (67 atoms): 93 s on 8 vCPUs (AMD EPYC)."]}